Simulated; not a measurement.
{"formula": "MnZrTiSe4", "space_group": "Cm", "property": "Bader charges", "method": {"name": "r²SCAN, with Bader's analysis of the density", "program": "our DFT code", "known_error": "In our tests on over 100 crystals, our DFT code's and VASP's mean charges of an element differed by 0.01 e in the median, and by about 0.3 e at most, in perchlorates, where our DFT code's match a calculation with all the electrons."}, "notes": ["Sites are numbered by element in the order of the structure's list, and are given only where an element's atoms differ by 0.05 e or more.", "A Bader charge is not an oxidation state: in a salt it's usually smaller, and in an alloy it also counts how the atoms share the space.", "Our own script averages the atoms' charges, and gives any maximum of the density on a bond between two like atoms of a non-metal or metalloid to those atoms.", "Electrons between the atoms, as in an electride, count as an atom's unless the density has a maximum there.", "The remaining notes are on the crystal's structure and ground state.", "A non-collinear magnetic order, of which none was calculated, may be lower.", "Without a U, r²SCAN can turn an insulating sulfide or selenide with moments into a metal, as r²SCAN did GaV₄S₈ in our tests, though most such metals had no gap in HSE06 either.", "r²SCAN can give a metal moments that are too large, or that the real one lacks, and can choose the wrong order."], "caution": "The crystal's structure or ground state is in some doubt; see the notes after the results.", "structure": {"cell": {"a": 14.024, "b": 3.741, "c": 6.51, "beta": 117.08}, "sites": [["Mn", "2a", 0, 0, 0], ["Zr", "2a", 0.257, 0, 0.2795], ["Ti", "2a", 0.7477, 0, 0.714], ["Se", "2a", 0.1196, 0, 0.4541], ["Se", "2a", 0.3675, 0, 0.0163], ["Se", "2a", 0.6325, 0, 0.9586], ["Se", "2a", 0.8879, 0, 0.5491]], "relaxed_in": "r²SCAN", "starting_structure": "a calculated one from the Open Quantum Materials Database"}, "values": {"mean_charges_e": {"Mn": 1.13, "Zr": 1.89, "Ti": 1.52, "Se": -1.13}, "charges_of_unlike_sites_e": {"Se1": -1.11, "Se2": -1.16, "Se3": -1.14, "Se4": -1.12}, "mean_basin_volumes_Å3": {"Mn": 12.2, "Zr": 13.7, "Ti": 11.0, "Se": 28.8}}, "ground_state": {"method": "r²SCAN", "program": "our DFT code", "energy_above_hull_meV_per_atom": 7, "magnetic_order": "ferrimagnetic", "kind_of_order_is_decided_in_this_method": false}, "notes_on_the_results": {"notes": ["The remaining notes are on the crystal's structure and ground state.", "The magnetic order is undecided, since the lowest states are too close to rank with confidence."]}, "run_times": {"this_property": ["Our DFT code, r²SCAN single point with Bader charges (7 atoms, 768 k-points, spin-polarised): 81 s on 16 vCPUs (AMD EPYC)."]}}